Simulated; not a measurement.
{"property": "capture of carriers at a defect's level", "host": "crystalline InGaZnO₄, with Ga and Zn ordered in rows", "formula": "InGaZnO4", "space_group": "P2/m", "defect": "a vacancy of Ga", "symbol": "v_Ga", "level": "(-2/-3)", "series": ["Capture at the levels of v_Ga in crystalline InGaZnO₄, with Ga and Zn ordered in rows", "Capture at the (-2/-3) level of v_Ga in crystalline InGaZnO₄, with Ga and Zn ordered in rows, alone and with a neighbouring defect", "Capture at the (-2/-3) level of defects on a site of Ga in crystalline InGaZnO₄, with Ga and Zn ordered in rows", "Capture at the (-2/-3) level of a vacancy on a cation's site, in several hosts"], "method": "Every value is calculated by DFT, and not measured, in our plane-wave PAW DFT code. Each is under its method's name: the screened hybrid HSE06; DD-r²SCAN, which is r²SCAN with a share of 1/ε∞ = 0.247 of unscreened exact exchange; the middle-range hybrid HISS; or plain r²SCAN, whose gap is too narrow. The cell has 168 sites, on r²SCAN's lattice, with one mean-value k-point and smooth cutoffs centred on 510 eV (HSE06 and HISS) and 540 eV (DD-r²SCAN and r²SCAN). Each charge's start came from a search of many sites, shapes and spins in r²SCAN and HSE06, on an earlier build. HSE06 relaxed those starts. To find two states that a downhill path joins, one charge's structure is then given the other charge and relaxed. Each method relaxed both states at those spins, and followed each along the line through the minima, with closed shells kept unpolarised. Lower electronic states were searched for at both minima's structures, and not at the other points. The points take a looser SCF tolerance than the default, which moved a test's energy by under 0.2 meV. Where the carrier leaves its orbital on the defect, the difference of the two curves is extended as a straight line. Levels have Kumagai and Oba's correction (Phys. Rev. B 89, 195205), and count from that method's own band edges. The ions beyond the cell are added, as a second vibration that a point charge displaces, to the relaxation energies, Huang–Rhys factors, light, barriers and cross-sections. Cross-sections follow Alkauskas, Yan and Van de Walle (Phys. Rev. B 90, 075202), on each method's anharmonic curves. All take HSE06's electron–phonon coupling with the bands within 26 meV of the edge, uncorrected for the cell's charge, and a point charge's Sommerfeld factor at HSE06's harmonic mean mass. That analysis is by our own code. There is no spin–orbit coupling, dispersion term, vibrational entropy or narrowing of the gap by vibrations.", "lab_check": {"result": "This kind missed most of the marks that were set before it was compared with measurements. Only its levels passed. The figures are HSE06's, mostly for Si, Ge and GaN, and no gate oxide or silicon nitride was checked.", "levels": "Passed in HSE06 and DD-r²SCAN, and missed in the other two. 55 of 57 were found, and missed by 0.13 eV on average (10% of the gap), and by up to 0.67. DD-r²SCAN's missed by 0.13, HISS's by 0.18 and r²SCAN's by 0.28. Differences within a host missed by 0.14 eV, which is 90% of their mean size, though those over 0.2 eV had the right sign in 93% of pairs. The only three in oxides (Ga₂O₃ and ZnO) were all about 0.4 eV too shallow (34 to 71% of their depth). HSE06's gaps of GaN and AlN are 8% too narrow, and the other hybrids' 5 to 16% too wide. Oxides' gaps may be further off.", "relaxation_energies": "Missed. 20 were too large by 0.17 eV on average (53% of the measured mean), as an offset and not a factor, and the other hybrids' were larger still. In GaN about 0.07 eV of that comes from how the measured ones are defined. Changes within a host were good to 28%, and those over 0.1 eV had the right sign in 96% of pairs. Ten phonon energies were 37% too low, largely as they leave out the ions beyond the cell.", "light": "Missed. All 16 energies were too low, by 0.45 eV on average (17%; DD-r²SCAN's missed by 12% and HISS's by 11%) and by up to 1.3 in ZnO, though changes over 0.2 eV within a host all had the right sign. Ten widths in GaN were within 11% on average, but their order was unreliable.", "cross_sections": "Missed badly. 30 of 44 got a value. The 16 that release under three times their relaxation energy were off by a median factor of 10, and by up to 10⁵. The other 14 were off by a median factor of about 6,000, and by up to 10¹⁰ or more, nearly all too low, as were all 7 at attractive centres.", "barriers": "Missed. The cross-sections' own had a value for only 11, which missed by 0.02 eV on average, or as much as their size. Of the 16 classical barriers on the curves, 8 were under 0.1 eV, and the rest were 0.12 to 2.3 eV. So a high barrier or a small cross-section here doesn't show that the real capture is slow."}, "known_error": "A random sample, of 69 levels of 25 defects, was repeated in HSE06 in a cell about twice as large, at one k-point. In gaps over 2 eV the levels moved by 0.3% of the gap on average, the relaxation energies by 1.5% of their mean and the barriers by 5% of theirs. In narrower gaps those were 1.3%, 7% and 27%, the last mostly in a few cases. Cross-sections typically moved under twofold, but at worst by over 10⁵ (in Ge). By the later, fuller set of those repeats, about one in nine distances between the minima, and one in seven Huang–Rhys factors, moved by 10% or more. Searching 26 crossings in all coordinates changed their barriers by about 20% of their mean, and lowered 5 by over 0.1 eV. In a small cell, VASP's HSE06 repeated 172 sums of the two relaxation energies to 0.3% of their mean in the wider gaps, and to 0.5% in the narrower. In one more it ended in another electronic state, and was 55% higher. A barrier that rests on an extended curve is rough. Searching 61 defects again, with three times the random moves, found a lower state at 7 of their 183 stable charges (4%).", "definitions": "Q is the mass-weighted distance along the straight line from the higher charge's minimum (x = 0) to the lower's (x = 1). A charge's relaxation energy is its energy at the other's structure above its own minimum. Its phonon energy is from the cell's curvature along Q about that minimum, and its Huang–Rhys factor counts the phonons in its relaxation. A barrier on the curves is the least classical energy at which the two states meet, with the carrier at its band's edge. Tunnelling or a crossing off the line can make a real activation energy far lower, and a repulsive centre's field adds to it. Marcus's is (released − λ)²/4λ, for the mean relaxation energy λ, where the two are within twofold. A capture is inverted if it releases more than the final charge's relaxation energy. Light's energies are vertical ones, between the level and that band's edge. They're given where they lie in the gap and both charges keep the carrier on the defect, and don't show that it glows. A width is at half height, for a Gaussian. It takes one vibration along the line for all those in the cell, and so is narrower than they would give wherever soft and stiff ones both take part. A cross-section is for direct capture by many phonons alone, into one final structure, and is the coefficient over √(3kT/m), with the density-of-states mass. It leaves out capture through excited or hydrogen-like states, other vibrations, Auger capture and light, so a real one can be far larger. The carrier is taken to be in its band, though many oxides trap holes by themselves. A host's atom between the sites, with an empty site beside it, has sometimes just swung aside by about 1 Å, with its bonds whole. A small v is a vacancy.", "notes_with_values_in_HSE06_unless_they_name_another_method": ["Some of these results are doubtful; see the notes after them."], "band_gap_eV": {"HSE06": 3.02, "DD-r²SCAN": 4.08, "HISS": 4.04, "r²SCAN": 1.79}, "level_above_valence_band_eV": {"HSE06": 1.63, "DD-r²SCAN": 2.31, "HISS": 2.21, "r²SCAN": 0.98}, "distance_between_the_minima_u½Å": {"HSE06": 3.26, "DD-r²SCAN": 3.62, "HISS": 3.91, "r²SCAN": 1.19}, "longest_move_of_an_atom_Å": {"HSE06": 0.18, "DD-r²SCAN": 0.19, "HISS": 0.2, "r²SCAN": 0.07}, "part_of_each_relaxation_energy_from_ions_beyond_the_cell_eV": 0.26, "states": [{"charge": -2, "net_spin_μB": 1, "structure_in_HSE06": "A 5-fold site of Ga is empty.", "relaxation_energy_eV": {"HSE06": 0.79, "DD-r²SCAN": 1.12, "HISS": 1.27, "r²SCAN": 0.38}, "phonon_energy_meV": {"HSE06": 23, "DD-r²SCAN": 23, "HISS": 22, "r²SCAN": 27}, "Huang_Rhys_factor": {"HSE06": 27.0, "DD-r²SCAN": 42.0, "HISS": 50.0, "r²SCAN": 8.2}}, {"charge": -3, "net_spin_μB": 0, "structure_in_HSE06": "A 5-fold site of Ga is empty. Of the host's other atoms, these have drawn together: In–O from 3.38 to 2.41 Å.", "relaxation_energy_eV": {"HSE06": 1.27, "DD-r²SCAN": 1.4, "HISS": 1.5, "r²SCAN": 0.42}, "phonon_energy_meV": {"HSE06": 32, "DD-r²SCAN": 31, "HISS": 30, "r²SCAN": 31}, "Huang_Rhys_factor": {"HSE06": 36.0, "DD-r²SCAN": 40.0, "HISS": 44.0, "r²SCAN": 8.9}}], "electron_capture": {"reaction": "v_Ga(-2) + e⁻ → v_Ga(-3)", "centre": "repulsive", "energy_released_eV": {"HSE06": 1.39, "DD-r²SCAN": 1.78, "HISS": 1.84, "r²SCAN": 0.81}, "barrier_on_the_curves_eV": {"HSE06": 0.0, "DD-r²SCAN": 0.02, "HISS": 0.02, "r²SCAN": 0.08}, "Marcus's_barrier_eV": {"HSE06": 0.03, "DD-r²SCAN": 0.05, "HISS": 0.04, "r²SCAN": 0.11}, "emitted_light_eV": {"HSE06": 0.11, "DD-r²SCAN": 0.38, "HISS": 0.34, "r²SCAN": 0.39}, "absorbed_light_that_frees_the_carrier_eV": {"HSE06": 2.18, "DD-r²SCAN": 2.9, "HISS": 3.11, "r²SCAN": 1.2}, "no_cross_section": "No usable electron–phonon coupling was obtained."}, "hole_capture": {"reaction": "v_Ga(-3) + h⁺ → v_Ga(-2)", "centre": "attractive", "energy_released_eV": {"HSE06": 1.63, "DD-r²SCAN": 2.31, "HISS": 2.21, "r²SCAN": 0.98}, "barrier_rests_on_an_extended_curve_in": "HSE06, DD-r²SCAN, HISS and r²SCAN", "Marcus's_barrier_eV": {"HSE06": 0.09, "DD-r²SCAN": 0.22, "HISS": 0.12, "r²SCAN": 0.21}, "emitted_light_eV": {"HSE06": 0.84, "DD-r²SCAN": 1.18, "HISS": 0.93, "r²SCAN": 0.6}, "its_width_at_0_K_eV": {"HISS": 0.47, "r²SCAN": 0.34}, "absorbed_light_that_frees_the_carrier_eV": {"HSE06": 2.91, "DD-r²SCAN": 3.7, "HISS": 3.7, "r²SCAN": 1.4}, "doubts_on_the_cross_section": "The coupling along the line is very weak, as it is where symmetry forbids it, so other vibrations, or a band just past the edge, may carry the capture. An attractive centre often captures much faster through its hydrogen-like states.", "direct_multiphonon_cross_section_at_300_K_cm²": {"HSE06": 2.6e-16, "DD-r²SCAN": 3.1e-18, "HISS": 5.5e-17, "r²SCAN": 3.3e-17}, "its_range_among_the_hybrids_in_decades": 1.9, "in_HSE06": {"coupling_eV_per_u½Å": 0.0028, "coupling_taken_at": "v_Ga(-2)", "Sommerfeld_factor_at_300_K": 53.0, "coefficient_at_300_K_cm³_per_s": 2.1e-09, "cross_section_cm²": {"150 K": 2.1e-16, "450 K": 3.8e-16}, "its_activation_energy_near_300_K_eV": 0.02}}, "agreement_between_methods": {"the_level_lies": {"in the gap's upper half": "HSE06, DD-r²SCAN, HISS and r²SCAN"}, "the_lower_barrier_on_the_curves_is": {"the electron's": "HSE06, DD-r²SCAN, HISS and r²SCAN"}, "the_electron's_capture_is": {"inverted": "HSE06, DD-r²SCAN, HISS and r²SCAN"}, "the_hole's_capture_is": {"inverted": "HSE06, DD-r²SCAN, HISS and r²SCAN"}, "range_of_λ_among_the_hybrids_as_percent_of_its_mean": 29}, "atoms_in_HSE06": {"orbital_that_takes_the_carrier": "By Löwdin's projections at x = 0.5 and one k-point, which can make like atoms differ, it has 73% on O1 (mostly p), and 1% on the half of the atoms that is furthest from the defect.", "bonds_and_near_distances_that_change_most_Å_from_-2_to_-3": ["Ga1–O1 2.152 → 1.872", "In1–O5 2.621 → 2.412", "O1–O2 3.214 → 3.362", "In1–O8 2.335 → 2.443", "Ga1–O7 1.926 → 2.034", "Zn1–O1 1.974 → 1.881", "O1–Zn2 1.971 → 1.879", "O5–O2 4.745 → 4.828", "O1–O4 3.604 → 3.677"], "shortest_distances_between_a_vacancy's_neighbours_Å": ["O–O 2.98 → 2.98 (2.61 in the perfect crystal)", "O–O 3.14 → 3.20 (2.72 in the perfect crystal)", "O–O 3.15 → 3.21 (2.72 in the perfect crystal)", "O–O 3.21 → 3.36 (2.91 in the perfect crystal)", "O–O 3.29 → 3.31 (2.85 in the perfect crystal)", "O–O 3.30 → 3.33 (2.85 in the perfect crystal)"], "columns": "atom | place at x = 0, in Å from the defect's middle | move to x = 1, in Å | moments at x = 0 and 1, in μB | Bader charges likewise", "nearest_atoms": ["O1 | 1.76 1.01 -0.39 | 0.05 0.03 -0.10 | 0.82 0.00 | -0.77 -1.30", "O2 | 0.01 0.01 2.11 | -0.03 -0.01 0.01 | 0.02 0.00 | -1.26 -1.26", "O3 | -1.85 1.11 -0.37 | -0.02 0.01 -0.01 | 0.00 0.00 | -1.31 -1.31", "O4 | 0.05 -2.16 -0.38 | 0.00 -0.02 -0.02 | 0.00 0.00 | -1.31 -1.31", "O5 | 0.05 0.03 -2.63 | 0.02 0.01 -0.07 | 0.00 0.00 | -1.33 -1.33", "Ga1 | 1.62 0.93 -2.54 | 0.03 0.02 0.18 | 0.01 0.00 | 1.99 1.99", "Zn1 | 1.61 2.91 0.12 | 0.01 -0.09 -0.04 | 0.02 0.00 | 1.36 1.34", "Zn2 | 3.33 -0.07 0.12 | -0.08 0.05 -0.04 | 0.02 0.00 | 1.36 1.34", "O6 | 1.59 2.81 -2.24 | -0.03 0.09 -0.10 | 0.04 0.00 | -1.33 -1.35", "O7 | 1.76 1.01 -4.46 | 0.04 0.02 0.07 | 0.00 0.00 | -1.34 -1.32", "In1 | -0.03 -0.02 -5.25 | 0.04 0.02 0.14 | 0.00 0.00 | 1.98 1.98", "O8 | -1.69 -0.98 -6.59 | 0.00 0.00 0.02 | 0.00 0.00 | -1.34 -1.34"]}, "curves_in_HSE06": {"columns": "x | Q in u½Å | the cell's energy in eV above its own minimum, of v_Ga(-2) | of v_Ga(-3). Brackets mark a point that the curve leaves out, as one charge's electrons are changing their state there or before it, and a dash one that wasn't obtained.", "points": ["-2.01 | -6.54 | 2.613 | (6.310)", "-1.47 | -4.80 | 1.402 | 4.672", "-0.95 | -3.10 | 0.592 | 3.201", "-0.45 | -1.45 | 0.134 | 1.933", "0.00 | 0.00 | 0.000 | 1.010", "0.25 | 0.82 | 0.044 | 0.600", "0.50 | 1.63 | 0.176 | 0.282", "0.75 | 2.45 | 0.387 | 0.075", "1.00 | 3.26 | (0.534) | 0.000", "1.35 | 4.39 | (0.757) | 0.170", "1.64 | 5.35 | (1.252) | 0.634", "1.92 | 6.27 | (2.084) | 1.439", "2.19 | 7.14 | (3.314) | 2.648"]}, "host_crystal": {"primitive_cell_Å": ["6.6346 0.0248 0.0275", "-1.6479 2.8543 0.0000", "1.6985 0.9806 8.6074"], "supercell_matrix": [[-2, -3, 1], [0, 3, -1], [-1, -3, -1]], "nearest_image_Å": 13.2, "means_over_directions_in_r²SCAN": {"optical_permittivity": 4.05, "static_permittivity": 11.9, "mean_longitudinal_optical_phonon_meV": 70}, "masses_of_one_band_and_valley_in_HSE06": {"electron": {"density_of_states": 0.25, "harmonic_mean": 0.25}, "hole": {"density_of_states": 2.1, "harmonic_mean": 1.7}}}, "notes_on_the_results": {"notes_with_values_in_HSE06_unless_they_name_another_method": ["v_Ga(-2) is never the lowest charge (a negative U), by at least 0.03 eV: 0 and -3 are equal at 1.66 eV from the valence band's edge.", "The search for starts, in HSE06 or r²SCAN, met a state a little under its own lowest v_Ga(-2), at this charge or another, in which the host had rearranged further or another defect had formed. That state wasn't taken as a start.", "When the lowest v_Ga(-3) was given a hole, it relaxed to a state 0.09 eV above the lowest v_Ga(-2).", "In HSE06 and DD-r²SCAN the carrier changes its orbital on the defect between the minima. The curves keep to one orbital, so barriers beyond that change are less sure.", "In r²SCAN v_Ga(-2) has a partly filled level, so its values are less sure."]}, "run_times": ["HSE06 relaxation and search for lower electronic states in our DFT code (167 atoms): 31 s on one H100.", "HSE06 relaxation and search for lower electronic states in our DFT code, 3 runs (167 atoms): 25 to 55 s each on one H200.", "HSE06 in our DFT code: both charges' relaxations, the points of both curves, and the searches for lower electronic states (167 atoms): 246 s on one H200.", "HSE06 relaxation of the perfect supercell, and band edges in the primitive cell, in our DFT code (168 atoms): 20 s on one H200.", "HSE06 electron–phonon couplings with the band edges in our DFT code (167 atoms): 158 s on one H200.", "DD-r²SCAN in our DFT code: both charges' relaxations, the points of both curves, and the searches for lower electronic states (167 atoms): 389 s on one H200.", "DD-r²SCAN relaxation of the perfect supercell, and band edges in the primitive cell, in our DFT code (168 atoms): 27 s on one H200.", "HISS in our DFT code: both charges' relaxations, the points of both curves, and the searches for lower electronic states (167 atoms): 377 s on one H200.", "HISS relaxation of the perfect supercell, and band edges in the primitive cell, in our DFT code (168 atoms): 41 s on one H200.", "r²SCAN in our DFT code: both charges' relaxations, the points of both curves, and the searches for lower electronic states (167 atoms): 1,028 s on 32 vCPUs (Intel Xeon).", "r²SCAN relaxation of the perfect supercell, and band edges in the primitive cell, in our DFT code (168 atoms): 18 s on 32 vCPUs (AMD EPYC)."]}